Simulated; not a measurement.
{"step": "CoCp(CO)2* → CoCp(CO)* + CO*", "covered_by": "N(CH3)2*, 4 in the cell, or 2.7 a nm²", "abbreviations": {"Cp": "cyclopentadienyl, C5H5"}, "face": "CoSi₂(111)", "about": "Part of a network of reactions for the thermal atomic layer deposition of CoSi2 on itself. The slab was cut from the crystal at rev-vdW-DF2's lattice (a = 5.349 Å), and is 10.7 Å thick, with its lowest 50% of atoms held and Si outermost. In rev-vdW-DF2 it had the lowest surface energy of 18 endings of 9 low-index faces that aren't polar, each in its smallest cell, at chemical potentials midway between those of the film's equilibria with its two neighbouring solids. In rev-vdW-DF2's tests of this slab with Cl, CO and an adatom, a finer k-mesh than the energies' moved an energy of adsorption by up to 0.02 eV (1.6%), a wider cell (where the site was the same) by 0.01 eV (1.2%), and more held layers by 0.09 eV (7.5%), where the percentages are of those energies' mean size.", "method": "Plane-wave PAW DFT in our DFT code. rev-vdW-DF2 made the structures and vibrations, from starts that learned potentials proposed, and r²SCAN+rVV10, optB88-vdW and RPBE are single points on those structures. optB88-vdW is close kin to rev-vdW-DF2, so their agreement shows little. RPBE has no dispersion, so it binds large fragments too weakly, to the slab and to each other. A star marks what is adsorbed. Energies are electronic, with no zero-point energy unless they say so. PET-MAD ran with D3 dispersion. The slab is Co48Si96, with its lowest 72 atoms held, in a cell of 1.49 nm² by 30 Å, with a dipole correction. Its k-mesh is 2×2 shifted for structures and 3×3 shifted for energies, which are extrapolated from a Gaussian smearing of 0.2 eV. Each energy had a search for lower electronic states. rev-vdW-DF2's also tested for a magnet, and the other methods have spin only where it found one. In a bond or a structure the slab's atoms are marked (s) and the layer's (l), and z is from the slab's highest atom under the layer alone. Atoms count as bonded within 1.22 times the sum of their covalent radii plus 0.1 Å, and hollows of different stacking aren't told apart. Wavenumbers are with the slab held still, so by the reduced mass the stretch of a bond to one of its atoms is too low, by up to about half where that atom is much the lighter. The layer is held still too, so the stretch of a heavy atom's bond to one of its light atoms can be several times too low. The layer's copies are spectators, and whatever the equation names is added to them. Every structure has that same count, which stay whole on the slab but are arranged anew, and its energy is taken against the layer alone, as its own search arranged it, which needn't be the lowest way. What is added can squeeze the spectators into the rest of a small cell, which can cost more than on a wide face at this coverage. Only a metal atom that is added, bare or in a complex, may bond to spectators, and not if one of its ligands is their like. Any other bond to one counts as another species, and so as another step. Whether such a layer would form, or last at a process's temperature, isn't tested here. Each reactant and product is at its lowest found, in a cell of its own with the whole layer. But CoCp(CO)2* was sought by landing the free molecule, so a lower form may lie behind a barrier. A path may pass through such a form, and the values still count from the given one.", "the_layer_alone_in_rev-vdW-DF2": {"copies_by_their_bonds": {"N to 1 Co and 1 Si": 4}}, "search": "The learned potential PET-MAD began 18 scans and 40 guesses with the bonds half made, tried tops in 80 further arrangements of the spectators, and refined the lowest. DFT tried 3 of its lowest paths, and a lower one may exist. Moves between sites, of the spectators too, are taken to be faster than the step.", "known_errors": ["Against 15 barriers of small molecules on Ru, Rh, Ir and NiAl, derived from measurements (three are those of functionals that match molecular beams, one of them RPBE), the mean absolute error was 0.41 eV (46% of the mean size) in rev-vdW-DF2, 0.50 (55%) in r²SCAN+rVV10, 0.35 (39%) in optB88-vdW and 0.16 (18%) in RPBE. On average rev-vdW-DF2 put the 7 from the gas 0.56 eV (77%) too low, the 5 splittings on the surface 0.29 eV (31%) too low and the 3 recombinations 0.28 eV (22%) too high. In rev-vdW-DF2, 29 differences between them of over 0.2 eV (0.87 on average) were 58% off, and 86% had the right sign. So rev-vdW-DF2 missed our pass mark (0.2 eV and 25%, with differences under 50% off and 85% right in sign). RPBE met it. Trends between faces are barely tested. No measured case had a halogen, a precursor or a large ligand, or was on Mo or a silicide.", "In all 26 whole reactions that were checked against tabulated enthalpies (of metal halides, carbonyls and RuO₄), all four methods put the way from the gaseous precursor to the film too far uphill, by a mean 1.6 to 1.9 eV a molecule (47% to 57% of the mean size). Their spread doesn't show this error, and how it's shared among the steps is unknown.", "That check is of clean faces. Among spectators only two values were checked, water's binding among O on Ru and CO's barrier to burning among O on Rh (with 0.44 of a layer, against the measured 0.5), and the mean absolute error was 0.18 eV (20% of the mean size) in rev-vdW-DF2, 0.33 (37%) in r²SCAN+rVV10, 0.18 (21%) in optB88-vdW and 0.27 (30%) in RPBE. These are too few for a pass.", "A lower arrangement may exist. A fragment that is no step's reactant has seldom had such a start.", "Of 161 random states and tops on covered faces, a search twice as long from another seed found one lower by over 0.1 eV for 29 (18%), by 1.12 eV at most, and only a higher one for 25. It found one for 1 of the 2 that had none.", "In 14 random cases with no spin in the narrower cells, VASP's r²SCAN+rVV10 gave the saddles' heights over their two ends within 0.008 eV of this program's on average (1.0% of their mean size), and 0.04 eV at worst."], "outcome": "The top is a saddle that was converged on DFT's forces, with a negative curvature along its mode. DFT relaxations from its two sides gave the structures before and after it. Those could stop at 0.05 eV/Å, so either may be a shelf and no true minimum.", "top_above_the_reactants_eV": {"covered": {"rev-vdW-DF2": 0.47, "r²SCAN+rVV10": 0.33, "optB88-vdW": 0.43, "RPBE": 0.37, "range": "0.14 eV, 35% of their mean size (0.14 eV without RPBE)"}, "clean": {"rev-vdW-DF2": 0.85, "r²SCAN+rVV10": 0.96, "optB88-vdW": 0.88, "RPBE": 1.04}}, "top_above_the_free_molecule_eV": {"covered": {"rev-vdW-DF2": -0.73, "r²SCAN+rVV10": -1.13, "optB88-vdW": -0.89, "RPBE": 1.03, "range": "2.16 eV, 229% of their mean size (0.40 eV without RPBE)", "signs": "differ, but only by RPBE's"}, "clean": {"rev-vdW-DF2": -0.48, "r²SCAN+rVV10": -0.66, "optB88-vdW": -0.44, "RPBE": 1.09}}, "rise_of_the_top_from_the_clean_face_eV": {"rev-vdW-DF2": -0.26, "r²SCAN+rVV10": -0.47, "optB88-vdW": -0.45, "RPBE": -0.07, "range": "0.40 eV, 128% of their mean size (0.21 eV without RPBE)", "signs": "agree"}, "entrance": "PET-MAD pressed the molecule through the layer onto the slab and lifted it off in several ways, and DFT relaxed only the highest point of the lowest one or two, with the height of its centre held and springs that keep its bonds from stretching far, which can raise it. A point whose layer then moved by over 0.8 Å is passed over, so the easiest way in may be lower. It lay 5.0 Å from the slab, and at -0.17 eV against the free molecule in rev-vdW-DF2. So no clear barrier over the gas was seen, but the potential may hide one further in.", "rates": {"about": "By transition-state theory, at kT/h over the highest in free energy of the top and the two sides, with no tunnelling, diffusion or count of equivalent paths. Where two fragments meet, a constant is per site, and is to be multiplied by both coverages. The adsorbate's atoms vibrate harmonically on a rigid slab, with imaginary modes and those under 50 cm⁻¹ raised to that, which understates the entropy of what is loosely bound. They leave out the layer's own vibrations and the entropy of its arrangements. The products apart have no energy here, so no rise to them is counted.", "°C": [200, 300, 400], "forward": {"rev-vdW-DF2_zero_point_change_to_the_top_eV": -0.03, "rev-vdW-DF2_prefactor_over_the_top_at_300_°C_per_s": "8.0e+12", "log10_rate_constant_per_s": {"rev-vdW-DF2": [8.1, 9.0, 9.6], "r²SCAN+rVV10": [9.7, 10.3, 10.7], "optB88-vdW": [8.6, 9.4, 9.9], "RPBE": [9.2, 9.9, 10.4], "range": [1.6, 1.3, 1.1], "range_without_RPBE": [1.6, 1.3, 1.1]}}, "from_the_gas": {"about": "Of an ideal gas that is trapped at every collision, and then either leaves or takes this step, on 15 sites a nm². It assumes a free way to where the path begins, which may be a ready hole in the layer, so the real chance may be orders of magnitude lower.", "collisions_per_site_and_s_at_10_Pa": [6000.0, 5500.0, 5000.0], "log10_chance_per_collision_if_the_way_in_is_free": {"rev-vdW-DF2": [0.0, -0.1, -0.3], "r²SCAN+rVV10": [0.0, 0.0, 0.0], "optB88-vdW": [0.0, 0.0, 0.0], "RPBE": [-16.7, -14.7, -13.2], "range": [16.7, 14.7, 13.2], "range_without_RPBE": [0.0, 0.1, 0.3]}}}, "in_rev-vdW-DF2": {"apart": {"CoCp(CO)2*": "Co to 1 Co and 1 Si; C to 1 Co"}, "along_the_path": {"before": {"eV_against_the_top_on_the_structures_mesh": -0.47, "parting_Co1–C14_Å": 2.04, "bonded": "Co to 1 Co and 1 Si; C to 1 Co"}, "top": {"eV_against_the_top_on_the_structures_mesh": 0.0, "parting_Co1–C14_Å": 2.91, "bonded": "Co to 1 Si; C to 1 Co"}, "after": {"eV_against_the_top_on_the_structures_mesh": -0.71, "parting_Co1–C14_Å": 3.44, "bonded": "Co to 1 Co and 1 Si; C to 1 Co"}}, "at_the_top": {"bonds_to_the_slab_Å": {"Co1–Si(s)": [2.27], "C14–Co(s)": [1.76]}, "own_bonds_Å": {"Co1–C2": 2.11, "Co1–C4": 2.12, "C2–C4": 1.43, "Co1–C6": 2.08, "C4–C6": 1.42, "Co1–C8": 2.08, "C6–C8": 1.44, "Co1–C10": 2.11, "C2–C10": 1.44, "C8–C10": 1.42, "Co1–C12": 1.72, "C12–O13": 1.17, "C14–O15": 1.17}, "bader_charge_e": -0.61, "bader_charges_e": {"Co1": 0.41, "C2": -0.1, "C4": -0.09, "C6": -0.13, "C8": -0.12, "C10": -0.1, "C12": 0.83, "O13": -1.16, "C14": 0.75, "O15": -1.15}, "work_function_eV": {"the_layer_alone": 3.52, "with_it": 3.64}, "moment_of_the_cell_μB": 0.57, "wavenumbers_cm-1": "61i 46 63 66 73 91 104 115 131 159 323 329 356 377 413 424 443 504 563 576 587 771 783 813 817 820 864 880 979 1003 1035 1043 1112 1237 1333 1337 1396 1414 1851 1894 3106 3115 3129 3139 3151", "to_the_nearest_spectators_Å": ["H9–H(l) 2.23", "H7–H(l) 2.34", "H7–H(l) 2.76"], "structure_Å": "Co1 0.00 0.00 2.34; C2 -0.11 -0.27 4.43; H3 0.36 0.40 5.15; C4 0.51 -1.41 3.84; H5 1.52 -1.76 4.02; C6 -0.41 -1.96 2.90; H7 -0.23 -2.81 2.25; C8 -1.62 -1.17 2.94; H9 -2.49 -1.31 2.30; C10 -1.43 -0.13 3.89; H11 -2.14 0.66 4.13; C12 0.66 1.59 2.43; O13 1.09 2.63 2.72; C14 2.72 -0.36 1.37; O15 3.29 -0.38 2.40; Si(s) -0.19 -0.29 0.10; Co(s) 2.16 -0.31 -0.30; H(l) -4.65 -1.46 2.83; H(l) -2.13 -4.02 1.62; H(l) -0.13 -5.52 2.77"}}, "notes": ["In RPBE the reactant lies above the free molecule at this structure, so barriers and rates from that state mean little there."], "run_times": ["a search for a fragment's layers with the learned potential PET-MAD (234 atoms): 5,157 s on 16 vCPUs (AMD EPYC).", "anneals by molecular dynamics, and relaxations with a learned potential, and not DFT (180 atoms): 103 s on one shared H100.", "relaxations with a learned potential, and not DFT (180 atoms): 1 s on one shared H100.", "rev-vdW-DF2 relaxation of a slab in our DFT code, 4 runs (180 atoms): 101 to 228 s each on 16 vCPUs (AMD EPYC, Intel Xeon).", "rev-vdW-DF2 single point on a slab in our DFT code, with a search for lower electronic states, 4 runs (180 to 195 atoms): 62 to 1,088 s each on 16 vCPUs (AMD EPYC, Intel Xeon).", "a search for a fragment's poses with the learned potential PET-MAD (159 atoms): 2,742 s on 16 vCPUs (AMD EPYC).", "a search for a step's saddles with the learned potential PET-MAD, 2 runs (159 to 195 atoms): 4,398 to 5,248 s each on 16 vCPUs (AMD EPYC).", "a search for a fragment's poses among spectators with the learned potential PET-MAD (195 atoms): 1,875 s on 16 vCPUs (AMD EPYC).", "rev-vdW-DF2 search for a saddle and its ends in our DFT code, with the learned potential PET-MAD choosing the steps (195 atoms): 1,976 s on 16 vCPUs (AMD EPYC).", "r²SCAN+rVV10 single point on a slab in our DFT code, with a search for lower electronic states (180 atoms): 347 s on 16 vCPUs (AMD EPYC).", "optB88-vdW single point on a slab in our DFT code, with a search for lower electronic states (180 atoms): 307 s on 16 vCPUs (Intel Xeon).", "RPBE single point on a slab in our DFT code, with a search for lower electronic states (180 atoms): 82 s on 16 vCPUs (AMD EPYC).", "r²SCAN+rVV10 single point on a slab in our DFT code, with a search for lower electronic states (195 atoms): 463 s on 32 vCPUs (AMD EPYC).", "optB88-vdW single point on a slab in our DFT code, with a search for lower electronic states (195 atoms): 646 s on 32 vCPUs (Intel Xeon).", "RPBE single point on a slab in our DFT code, with a search for lower electronic states (195 atoms): 271 s on 32 vCPUs (AMD EPYC).", "rev-vdW-DF2 force constants of an adsorbate by finite differences in our DFT code, 3 runs (195 atoms): 1,359 to 1,593 s each on 16 vCPUs (Intel Xeon)."]}